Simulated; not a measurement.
{"formula": "Ca12Al14O33", "space_group": "I-4", "property": "the electronic and static permittivities, Born charges and optical vibrations at Γ", "method": {"name": "the dielectric response, starting from the crystal as relaxed in RPBE", "program": "our DFT code", "run_in": "RPBE", "as_run": ["Our DFT code calculated the response to a field and the vibrations at Γ by perturbation theory in RPBE, for the relaxed crystal."], "by_quantity": ["birefringence: RPBE, of the electrons alone, at long wavelengths; in size", "refractive index: RPBE, of the electrons alone, at long wavelengths"], "in_general": "Perturbation theory gives the electronic permittivity and, except in most magnets, the Born charges. Where it can't take the ground state's functional, another stands in. Harmonic vibrations give the ions' part. Against measurements, r²SCAN's electronic permittivity was typically 5% off (HSE06's 2%), at worst 31% high or 66% low, and the top frequency 3%. Across 120 crystals, r²SCAN's static permittivity was typically 4% off below 20, and 21% above. Our DFT code gives the electrons' response and force constants. A repeat uses VASP. Our own scripts take slopes where runs give only forces or Berry phases, impose symmetry and sum rules, find the modes, and apply Gonze and Lee's formulas.", "caveats": ["The real crystal has an extra oxide ion in a sixth of its cages, at random. This is an ordered model of it."]}, "notes": ["Our DFT code calculated the response to a field and the vibrations at Γ by perturbation theory in RPBE, for the relaxed crystal."], "values": {"electronic_permittivity": 2.79, "static_permittivity": 11.5, "refractive_index": 1.669, "birefringence": 0.006, "lowest_optical_vibration_at_Γ_in_cm⁻¹": 57, "highest_vibration_at_Γ_without_the_longitudinal_shift_in_cm⁻¹": 870, "highest_vibration_at_Γ_with_the_longitudinal_shift_in_cm⁻¹": 873}, "structure": {"cell": {"a": 12.234, "c": 12.126}, "sites": [["Ca", "4e", 0, 0, 0.3248], ["Ca", "4f", 0, 0.5, 0.5141], ["Ca", "8g", 0.1116, 0.2464, 0.1234], ["Ca", "8g", 0.1356, 0.7532, 0.6236], ["Al", "2a", 0, 0, 0], ["Al", "2c", 0, 0.5, 0.25], ["Al", "8g", 0.0167, 0.7695, 0.8569], ["Al", "8g", 0.018, 0.7299, 0.3926], ["Al", "8g", 0.1259, 0.2505, 0.6256], ["O", "2b", 0, 0, 0.5], ["O", "8g", 0.0351, 0.1929, 0.7232], ["O", "8g", 0.0371, 0.308, 0.5252], ["O", "8g", 0.0575, 0.597, 0.3411], ["O", "8g", 0.0593, 0.8933, 0.9209], ["O", "8g", 0.0669, 0.3174, 0.9361], ["O", "8g", 0.0696, 0.1951, 0.3078], ["O", "8g", 0.1475, 0.7116, 0.8167], ["O", "8g", 0.1532, 0.7798, 0.4267]], "relaxed_in": "RPBE", "starting_structure": "a calculated one from the Alexandria database"}, "notes_on_the_results": {"notes": ["Electronic permittivity ε∞, with the ions held: 2.78 in the plane of a and b and 2.80 along c, with a mean of 2.79. Well below the gap and above the vibrations, the mean gives a refractive index of 1.669, and the birefringence is 0.006, with the higher index for a field along c.", "Born charges in e, as means over directions, with their range over an element's sites: Ca +2.18 to +2.30, Al +2.42 to +2.57, O −2.15 to −1.83.", "Static permittivity, with the ions free and the cell held: 13.4 in the plane of a and b and 7.66 along c, with a mean of 11.5. Of the 8.73 that the ions add to the mean, 3.42 comes from the vibration at 57 cm⁻¹ (kinetic energy 73% O and 22% Ca). The polar vibrations' mean frequency, weighted by what each adds and taken over inverse squares, is 84 cm⁻¹.", "Optical vibrations at Γ, without the longitudinal shift, run from 57 to 870 cm⁻¹, and number 174. The lowest one's kinetic energy is 73% O and 22% Ca, and the highest one's 74% O and 26% Al. With the field that a long polar wave brings, the highest frequency in any direction is 873 cm⁻¹."]}, "run_times": {"this_calculation": ["Our DFT code, RPBE DFPT Γ-point phonons, permittivity and Born charges with their ground state (59 atoms, 3×3×3 k-mesh, further k-points of its own for the field's response): 5.9 min on 16 vCPUs (AMD EPYC)."]}}